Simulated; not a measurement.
{"formula": "CaHfSiO5", "space_group": "C2/c", "property": "surface energy and band edges", "of": {"face": "(1 1 0)", "termination": "O, with CaSiO at 1.45 Å beneath it as cut"}, "method": {"name": "r²SCAN on a slab", "program": "dft"}, "notes": ["The cut isn't flat, but goes round some atoms.", "The cut breaks 15.0 Ca–O (2.43 to 2.48 Å) and 5.0 Hf–O (2.10 Å) bonds per nm², for the two new faces together.", "The slab is bare and stoichiometric. A learned potential (PET-OMat) chose its cut and starting positions, from which r²SCAN relaxed it, with its middle held.", "The values leave out spin–orbit coupling.", "The remaining notes are on the crystal's structure and ground state.", "The gap in r²SCAN is typically 20 to 30% too narrow, by our tests."], "caution": "Some of these results are doubtful; see the notes after them.", "values": {"surface_energy_J_per_m2": null, "ionisation_energy_eV": null, "electron_affinity_eV": null}, "structure": {"cell": {"a": 6.738, "b": 8.904, "c": 7.367, "beta": 113.47}, "sites": [["Ca", "4e", 0, 0.3342, 0.25], ["Hf", "4a", 0, 0, 0], ["Si", "4e", 0, 0.6795, 0.25], ["O", "4e", 0, 0.0867, 0.25], ["O", "8f", 0.1064, 0.2141, 0.6302], ["O", "8f", 0.1753, 0.4345, 0.907]], "relaxed_in": "r²SCAN", "starting_structure": "a calculated one from the Alexandria database", "slab": {"atoms": 64, "thickness_A": 20.3, "surface_cell": {"a": 5.58, "b": 7.37, "gamma": 103.9}}}, "ground_state": {"method": "r²SCAN", "program": "dft", "energy_above_hull_meV_per_atom": 7, "magnetic_order": "none"}, "notes_on_the_results": {"notes": ["More than 3.5 Å below the face, neighbouring atoms move 0.5 Å against each other as the slab relaxes, so it may no longer be a piece of this crystal. So its figures are unreliable, and none is given as a value."], "on_the_method": {"known_error": "None applies, since it gives no value."}}, "run_times": {"this_property": ["The learned potential PET-OMat, first guess at the structure, which DFT may not use (16 atoms): 9 s on 4 vCPUs (AMD EPYC).", "The learned potential PET-OMat, screening and relaxations of candidate slabs, 3 runs (at most 128 atoms): from 2.9 min (1 face) to 20 min (15 faces) on 16 vCPUs, summing to 28 min.", "r²SCAN relaxation in a fixed cell, 8 runs (cell with vacuum): from 17 s (48 atoms, 9 k-points, 7 steps) to 65 s (80 atoms, 9 k-points, 8 steps) on 16 vCPUs (AMD EPYC), summing to 4.8 min.", "r²SCAN single point, 11 runs (cell with vacuum): from 9 s (48 atoms, 6 k-points) to 40 s (80 atoms, 12 k-points) on 16 vCPUs (AMD EPYC), summing to 4.3 min.", "r²SCAN single point, 3 runs (16 atoms): from 13 s (72 k-points) to 15 s (60 k-points) on 4 vCPUs, summing to 42 s.", "r²SCAN single point with band energies, 4 runs (cell with vacuum): from 58 s (64 atoms, 12 k-points, bands at 29 k-points) to 2.2 min (80 atoms, 12 k-points, bands at 29 k-points) on 16 vCPUs (AMD EPYC), summing to 5.3 min.", "r²SCAN single point with band energies, 2 runs (16 atoms, bands at 1 k-point): 7 s (30 k-points) and 8 s (45 k-points) on 4 vCPUs (AMD EPYC).", "HSE06 single point with band energies (16 atoms, 30 k-points, bands at 4 k-points): 15 s on 16 vCPUs (AMD EPYC).", "HSE06 single point, 2 runs (cell with vacuum): 55 s (48 atoms, 6 k-points) and 71 s (64 atoms, 4 k-points) on 16 vCPUs (AMD EPYC).", "Together these used 12 vCPU-hours.", "These runs were for 4 cuts of its faces together."]}}